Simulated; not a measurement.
{"formula": "FeRh2Pt", "space_group": "I-4m2", "property": "optical response and colour of a metal", "method": {"name": "r²SCAN", "program": "dft", "known_error": "In our tests on 21 metals, its reflectance near 633 nm missed the measured one by 4 percentage points in the median, but by 19 to 28 in copper, TiN and AuAl₂, and in an earlier test by 38 in VN."}, "notes": ["The spectrum is that of independent particles, without local fields or spin–orbit coupling. The free electrons' damping isn't calculated, but taken as 0.1 eV. The transitions between bands are smeared by 0.1 eV, and their lifetimes, which would smooth peaks and dips, are left out.", "A reflectance is a flat surface's at normal incidence, and the colour is that of its mirror reflection in daylight. They and ε are means over polarisations. The film is free-standing and has that mean ε, and the sunlight is AM1.5G. The sphere is far smaller than the wavelength, and a value for a range is a mean over photon energy.", "These are the figures of the magnetic order that is given, and can change much with that order. The plasma energy and colour can be far off if the moments are false.", "The lowest plasmon is taken as the first energy at which ε₁ rises through zero with an ε₂ under 2, or under 5 if that zero is sharp.", "The remaining notes are on the crystal's structure and ground state.", "r²SCAN puts the magnetic metals Cr, Fe and Co too low in energy beside many of their compounds, so one that has been made can seem unstable, most of all where that element is among its competing phases.", "r²SCAN can give a metal moments that are too large, or that the real one lacks, and can choose the wrong order."], "structure": {"cell": {"a": 3.816, "c": 7.627}, "sites": [["Fe", "2a", 0, 0, 0], ["Rh", "2b", 0, 0, 0.5], ["Rh", "2c", 0, 0.5, 0.25], ["Pt", "2d", 0, 0.5, 0.75]], "relaxed_in": "r²SCAN", "starting_structure": "a calculated one from the Alexandria database"}, "values": {"unscreened_plasma_energy_of_free_electrons_eV": 4.61, "least_unscreened_plasma_energy_over_polarisations_eV": 4.33, "polarisation_of_plasmon_and_onset": "none, as they are those of the mean ε", "lowest_plasmon_eV": null, "interband_onset_eV": null, "reflectance_percent": {"450 nm": 71, "550 nm": 72, "633 nm": 73, "650 nm": 73}, "permittivity_at_633_nm": {"ε1": -19, "ε2": 46}, "interband_ε2": {"0.5 eV": 96, "0.75 eV": 83, "1 eV": 64, "1.25 eV": 51, "1.5 eV": 55, "2 eV": 43, "3 eV": 19, "5 eV": 5.4}, "plasmonic_quality_−ε1/ε2_at_633_nm": 0.4, "colour_CIELAB": {"L*": 88, "a*": 0, "b*": 1, "C*": 1}, "sunlight_absorbed_by_an_opaque_piece_percent": 29, "daylight_through_a_10_nm_film_percent": 10, "width_of_hyperbolic_range_eV": 0.0, "absorption_of_a_small_sphere_in_water_um2_per_um3": {"400 to 700 nm": 8.1, "700 to 1350 nm": 2.5}, "mean_interband_ε2_from_800_to_2500_nm": 67}, "ground_state": {"method": "r²SCAN", "program": "dft", "energy_above_hull_meV_per_atom": 40, "magnetic_order": "ferromagnetic"}, "notes_on_the_results": {"notes": ["The free electrons' plasma energy is 4.61 eV (4.8 across c and 4.3 along c). The mean ε₁ first rises through zero at 1.22 eV, but with an ε₂ of 52 that is too damped to count as a plasmon. The mean ε has no plasmon up to 24 eV.", "The mean ε₂ of the transitions between bands is already over 1 at 0.3 eV, the lowest energy that is looked at, so no onset is given.", "The absorption of a small sphere of it in water has no strong, clear peak between 0.5 and 5 eV, but rises to 90 μm² per μm³ by 5 eV. The sphere's plasmon needs ε₁ near −3.5 and a small ε₂.", "From 1.12 eV to 1.35 eV, ε₁ is negative for one polarisation and positive for another, and that is the widest of several such stretches. But to count as hyperbolic it has to be larger in size than ε₂ in both, and no such range is 0.05 eV wide. Within that stretch it comes nearest at 1.19 eV, where ε is −5.4 + 53i across c and 5.7 + 53i along c.", "The remaining notes are on the crystal's structure and ground state.", "The crystal lies 40 meV per atom above another structure of this formula, one from OQMD in space group P4/mmm."]}, "run_times": {"this_property": ["r²SCAN single point with independent-particle optics (4 atoms, 3,888 k-points, 972-point k-mesh for the optics, 75 bands, k·p interpolation between the k-points, spin-polarised): 96 s on 4 vCPUs (AMD EPYC)."]}}